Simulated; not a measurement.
{"formula": "Rb4(O2)Br3", "space_group": "C2/c", "property": "Bader charges", "method": {"name": "r²SCAN+rVV10, with Bader's analysis of the density", "program": "our DFT code", "known_error": "In our tests on over 100 crystals, our DFT code's and VASP's mean charges of an element differed by 0.01 e in the median, and by about 0.3 e at most, in perchlorates, where our DFT code's match a calculation with all the electrons."}, "notes": ["A Bader charge is not an oxidation state: in a salt it's usually smaller, and in an alloy it also counts how the atoms share the space.", "Our own script averages the atoms' charges, and gives any maximum of the density on a bond between two like atoms of a non-metal or metalloid to those atoms.", "The remaining notes are on the crystal's structure and ground state.", "Where the moments lie on non-metals, the gap in r²SCAN+rVV10 can be far narrower than a hybrid functional's.", "r²SCAN+rVV10 can choose the wrong magnetic order, or give one to a crystal that really has none."], "caution": "The crystal's structure or ground state is in some doubt; see the notes after the results.", "structure": {"cell": {"a": 15.433, "b": 9.015, "c": 8.636, "beta": 90.07}, "sites": [["Rb", "8f", 0.0662, 0.2249, 0.0177], ["Rb", "8f", 0.2168, 0.4622, 0.3385], ["O", "8f", 0.2494, 0.2842, 0.0686], ["Br", "4e", 0, 0.5232, 0.25], ["Br", "8f", 0.1324, 0.1173, 0.3902]], "relaxed_in": "r²SCAN+rVV10", "starting_structure": "a calculated one from the Alexandria database"}, "values": {"mean_charges_e": {"Rb": 0.85, "O": -0.45, "Br": -0.83}, "mean_basin_volumes_Å3": {"Rb": 28.3, "O": 16.2, "Br": 46.2}}, "ground_state": {"method": "r²SCAN+rVV10", "program": "our DFT code", "energy_above_hull_meV_per_atom": 42, "magnetic_order": "ferromagnetic", "kind_of_order_is_decided_in_this_method": false}, "notes_on_the_results": {"notes": ["The basins leave out 5% of the cell, where the density is under 0.001 electrons per bohr³.", "The remaining notes are on the crystal's structure and ground state.", "The magnetic order is undecided, since the lowest states are too close to rank with confidence."]}, "run_times": {"this_property": ["Our DFT code, r²SCAN+rVV10 single point with Bader charges (18 atoms, 72 k-points, spin-polarised): 51 s on 16 vCPUs (Intel Xeon)."]}}